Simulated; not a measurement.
{"formula": "NaPaS3", "space_group": "R-3", "property": "band gap", "method": {"name": "HSE06, without phonons or spin–orbit coupling, but for the values that name the coupling", "program": "dft", "known_error": "In our three tests on gaps that end in an empty f level, HSE06 without spin–orbit coupling lay 0 to 1.1 eV above the measured optical gap."}, "notes": ["HSE06's band edges were sought on its k-mesh, at points where the ground state's bands lie at or near their edges, and where its own levels pointed to a narrower gap. So a place that symmetry doesn't fix is usually taken from those bands, and is only rough.", "The change that spin–orbit coupling makes to the gap is from HSE06 made self-consistent with it.", "Coordinates of k are in the reciprocal axes of the conventional cell.", "The remaining notes are on the crystal's structure and ground state.", "Few compounds of Pa have been made, so a missing competing phase is likelier than usual."], "structure": {"cell": {"a": 6.966, "c": 18.548}, "sites": [["Na", "6c", 0, 0, 0.1364], ["Pa", "6c", 0, 0, 0.3395], ["S", "18f", 0.0126, 0.3829, 0.9205]], "relaxed_in": "r²SCAN+rVV10", "starting_structure": "a guess, made by putting other elements into another crystal's structure, and relaxing or resizing it with learned potentials"}, "values": {"band_gap_eV": 3.17, "gap_type": "indirect", "valence_top_at": "zone-boundary point k = (0, 0, 1.5)", "conduction_bottom_at": "Γ", "least_direct_gap_eV": 3.23, "least_direct_gap_at": "near k = (0.06, 0, 1.39)", "band_gap_with_spin_orbit_eV": 2.97, "least_direct_gap_with_spin_orbit_eV": 3.05}, "ground_state": {"method": "r²SCAN+rVV10", "program": "dft", "energy_above_hull_meV_per_atom": 18, "band_gap_eV": 2.27, "band_gap_with_spin_orbit_eV": 2.09, "magnetic_order": "none"}, "run_times": {"this_property": ["HSE06 single point with band energies, 2 runs (10 atoms): 37 s (16 k-points, bands at 4 k-points) and 95 s (50 k-points, bands at 7 k-points) on 16 vCPUs (AMD EPYC).", "HSE06+SOC single point with band energies (10 atoms, 16 k-points, bands at 4 k-points): 2.6 min on 16 vCPUs (AMD EPYC).", "Together these used 77 vCPU-minutes."]}}